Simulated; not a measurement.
{"formula": "BaSr6", "space_group": "P-1", "property": "phonon-limited electrical resistivity", "method": {"name": "An attempt at harmonic phonons and their coupling to the electrons by linear response in r²SCAN, without spin–orbit coupling, and then at the Boltzmann equation, whose result our own script scales to the converged plasma energy", "program": "dft", "known_error": "In our tests it gave 0.35 to 1.6 times the measured resistivities of 37 compounds, and typically 0.85 times."}, "notes": ["Ba and Sr are ordered here on sites with like surroundings, over which a real sample may mix them at random. The resistivity is the ordered model's. Scattering by disorder is left out, and can far outweigh the phonons', so the disordered alloy's may be many times higher.", "The DFT code relaxed the crystal again in r²SCAN, where its volume is 2.2% smaller, its cell's proportions change by 9% and its atoms move by up to 0.11 Å. Linear response gave its harmonic phonons and their coupling to the electrons, on a mesh that stands for a supercell 12 Å wide. The electrons' smearing of 0.4 eV, with which the phonons were calculated, can hide a weak charge-density wave. For the sums over the Fermi surface, the phonons and their coupling were interpolated onto a much denser mesh.", "By Drude's formula, the resistivity is scaled from the plasma energy on the Fermi surface's mesh to the converged one. The mean free path isn't scaled, and its change with the mesh isn't given. With an eighth of the points on the mesh for the Fermi surface, the resistivity comes out within 1%, and the wire's differs by under 1%. The full mesh's density of states is within 3% of the converged one. The phonons' own mesh wasn't refined. At q = (0, 0, 0.5), q = (0, 0.5, −0.5), q = (0.5, 0, 0) and q = (0.5, −0.5, 0) in the reciprocal axes of the cell that is given, where a distortion would double the primitive cell, the phonons are merely interpolated, so an instability there could be missed."], "caution": "Some of these results are doubtful; see the notes after them.", "values": {"resistivity_300K_microohm_cm": null}, "structure": {"cell": {"a": 4.232, "b": 10.355, "c": 10.771, "alpha": 115.09, "beta": 101.32, "gamma": 97.85}, "sites": [["Ba", "1a", 0, 0, 0], ["Sr", "2i", 0.1467, 0.5652, 0.8551], ["Sr", "2i", 0.303, 0.142, 0.7081], ["Sr", "2i", 0.423, 0.7107, 0.5717]], "relaxed_in": "r²SCAN", "starting_structure": "a calculated one from the Alexandria database"}, "ground_state": {"method": "r²SCAN", "program": "dft", "energy_above_hull_meV_per_atom": 1, "magnetic_order": "antiferromagnetic"}, "notes_on_the_results": {"notes": ["No value is given. The ground state has moments, which a run in PBEsol didn't keep, and this calculation is of the crystal without them.", "The run's numbers follow all the same. They may be far off.", "By the Boltzmann equation, phonons give a perfect crystal 37.7 μΩ cm at 300 K, as the inverse of its mean conductivity. Its principal values are 35.7 at 51° to c, 36.1 at 22° to b and 42.0 along a.", "Carriers, in r²SCAN: a plasma energy of 2.07 eV, 0.90 states per eV per atom at the Fermi level, and a root mean square speed of 0.32 × 10⁶ m/s. The plasma energy is a root mean square over directions. Its principal values are 1.99 at 1° to a, 2.10 at 24° to b and 2.11 at 53° to c.", "Scattering: λ = 0.19, and λ_tr = 0.15 with each collision counted by how much it turns the current. Half of λ_tr comes from phonons under 4.7 meV. The lifetime, by Drude's formula, is 30.4 fs.", "In μΩ cm, the resistivity is 1207 λ_tr over the square of the plasma energy in eV, times 0.99 for how fully 300 K excites the phonons, and times 0.90 for the rest: the current favours the states that scatter least, and the bands change within kT of the Fermi level. With only the temperature and the phonons' excitation changed, as in Ziman's formula, it rises by 0.337% per K at 300 K, and falls to 9.02 μΩ cm at 77 K, where that formula errs high. Half of the resistivity at 77 K comes from phonons under 4.6 meV.", "The mean free path, weighted by the current, is 16.3 nm. A square wire 8 nm wide along a, the best of three directions at right angles, would have 81.9 μΩ cm, if its walls scatter every electron diffusely. Wires in other directions may differ: in our two tests on cubic metals, they gave up to 7% more in NiAl, and about twice as much in ReO₃.", "The remaining notes are on the crystal's structure and ground state.", "The crystal's relaxation began in space group R-3 with 7 atoms in the primitive cell, and didn't keep that symmetry.", "DFT often gives a metal weak moments that the real one lacks, so this one's may not be real."]}, "run_times": {"this_property": ["r²SCAN single point (7 atoms, 24 k-points): 10 s on 4 vCPUs (Intel Xeon).", "r²SCAN relaxation, 3 runs (7 atoms): from 9 s (128 k-points, 5 steps) to 27 s (280 k-points, 5 steps) on 16 vCPUs, summing to 56 s.", "r²SCAN DFPT electron–phonon coupling with its ground state, Boltzmann resistivity and Eliashberg equations (7 atoms, 216 k-points, 8-point q-mesh, 4,096-point fine k- and q-mesh): 49 min on 60 vCPUs (Intel Xeon).", "Together these used 49 vCPU-hours."]}}